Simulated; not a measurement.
{"title": "The residual resistivity of Ir (fcc) with S on sites of Ir, 5.8 for each 100 of all its sites", "composition, at.%": {"Ir": 94.2, "S": 5.8}, "the perfect crystal": "Ir (fcc), Fm-3m (225)", "series": ["The residual resistivity of Ir (fcc) with S on sites of Ir", "The residual resistivity of Ir (fcc) with defects, about 6 for each 100 of all the crystal's sites", "The residual resistivity of metals with S on sites of the host, about 6 for each 100 of all the crystal's sites"], "method": "The Kubo–Greenwood formula, summed by our own script on the levels and velocities of plane-wave PAW DFT in VASP 6.6.1, in r²SCAN, PBEsol and LDA, all on structures that PBEsol relaxed at 400 eV on 2×2×2 k-points. Each method has one self-consistent run on each cell, on 8 other inequivalent k-points, at 400 eV, with a Gaussian smearing of 0.1 eV and the PBE PAW datasets S and Ir. The runs have no spin, and no moments were tried. A periodic cell conducts perfectly by itself, so each one's conductivity, as a mean over directions, was summed with an added scattering rate η of 0.1 to 0.5 eV (a Lorentzian's half width), and fitted to 1/(ρ + aη) + cη. The result is the cells' mean ρ, and the extrapolation is our own. The atoms are at rest, so it leaves out phonons, as well as grain boundaries, surfaces, spin–orbit coupling and localisation beyond the cell.", "structures found by": "Three supercells of different shapes each had 208 Ir sites. In each, 12 random Ir atoms were replaced by S. Each cell was shaken and relaxed on the learned potential PET-MAD, and PBEsol then relaxed its atoms and its cell. The disorder is frozen in, and wasn't annealed. We didn't calculate whether the crystal would hold so much, or would hold it in this form, so a real film may instead have other defects, clusters or a second phase.", "our tests": "We compared about 680 of our results with about 3 defects for each 100 sites, in PBEsol, with the dilute limit by another method and program, which they needn't match exactly. In hosts with ample carriers, about 530 defects with no spin gave a median of 0.99 times that limit, with four fifths between 0.78 and 1.22 times, and all between 0.3 and 2.5. Another 70 weak scatterers, whose limit is under 5 µΩ·cm, gave 0.8 to 2.3 times, and 34 that were run with spin 0.2 to 1.9. In semimetals and other hosts with few carriers, 46 gave 0.1 to 3.3 times. That leaves out the cases that we call unresolved and ten whose guests lay in another place, and no larger amount was compared. The functionals share these errors, so their spread is no bound on them.", "lab check": "This method narrowly passed its lab check on crystals. r²SCAN (or PBEsol, for three with moments) was off by a factor of 1.32 on average, where our limit for passing is 1.35, against the measured residual resistivities of 21 crystals with 2 to 26% of vacancies or solutes. It gave 0.6 to 1.3 times the measured value, but 3.5 times for one nitride whose perfect crystal is unstable. It put in the right order all ten pairs that differ only in amount, and whose measured values differ by over 20%. None had interstitials or exchanged atoms, and none was of NiAl, TiN, Ru, Mo, Rh or Ir.", "doubts": ["Some of these results are doubtful; see the notes after them."], "results": {"r²SCAN": {"the residual resistivity, in µΩ·cm": 28.6, "the same from each cell alone, µΩ·cm": [28.6, 29.1, 28.2], "the same from η of 0.2 to 0.6 eV, µΩ·cm": 29.2, "the same for the perfect crystal, which should give zero, µΩ·cm": 0.1, "states at the Fermi level, per eV and atom": 0.85, "the perfect crystal's states there": 0.81}, "PBEsol": {"the residual resistivity, in µΩ·cm": 28.3, "the same from each cell alone, µΩ·cm": [28.1, 28.8, 27.9], "the same from η of 0.2 to 0.6 eV, µΩ·cm": 28.9, "the same for the perfect crystal, which should give zero, µΩ·cm": 0.1, "states at the Fermi level, per eV and atom": 0.9, "the perfect crystal's states there": 0.84}, "LDA": {"the residual resistivity, in µΩ·cm": 28.0, "the same from each cell alone, µΩ·cm": [27.9, 28.6, 27.7], "the same from η of 0.2 to 0.6 eV, µΩ·cm": 28.6, "the same for the perfect crystal, which should give zero, µΩ·cm": 0.1, "states at the Fermi level, per eV and atom": 0.9, "the perfect crystal's states there": 0.84}}, "the methods' range, as % of their mean": 2, "the resistivity over the number of defects for each 100 of all the sites, µΩ·cm": {"r²SCAN": 5.0, "PBEsol": 4.9, "LDA": 4.9}, "each element's rough share of the states at the Fermi level within the atoms' spheres, in r²SCAN, %": {"Ir": 99, "S": 1}, "the relaxed cells, in PBEsol": {"density, g/cm³": 21.4, "the perfect crystal's density, g/cm³": 22.6, "swelling over the perfect crystal with as many sites, % by volume (unsure by 0.5 points or more)": 0.8, "the largest principal strain of any cell against the perfect crystal, at equal volumes, % (unsure by up to 2 points)": 0.1, "rms move of the atoms from their sites, Å": 0.14, "shortest and typical distance from an atom of the first element to the nearest of the second, Å": {"S–S": [2.92, 3.44], "S–Ir": [2.26, 2.33], "Ir–Ir": [2.63, 2.68]}}, "the first cell": {"vectors, Å": [[3.848, -9.612, 9.615], [3.853, -7.686, -11.536], [13.459, 5.758, -0.005]], "atoms, Å": [["S", 17.36, -12.11, -1.88], ["S", 9.99, -8.2, -5.82], ["S", 11.62, -11.55, -0.56], ["S", 14.84, -7.64, -0.01], ["S", 13.09, -11.28, 2.26], ["S", 7.46, -4.09, -8.07], ["S", 6.34, -9.62, -3.81], ["S", 15.47, -0.06, -4.39], ["S", 15.36, 0.01, -0.67], ["S", 7.14, -1.94, -1.9], ["S", 7.7, -4.38, 3.97], ["S", 10.2, -3.88, 5.7], ["Ir", 17.3, -3.83, -9.61], ["Ir", 17.31, -5.78, -7.69], ["Ir", 17.33, -7.66, -5.78], ["Ir", 15.37, -11.51, -3.88], ["Ir", 17.33, -9.58, -3.85], ["Ir", 19.22, -7.67, -3.86], ["Ir", 15.39, -13.44, -1.94], ["Ir", 19.23, -9.6, -1.93], ["Ir", 11.55, -5.78, -9.6], ["Ir", 13.47, -3.85, -9.58], ["Ir", 15.4, -1.88, -9.59], ["Ir", 9.6, -9.59, -7.7], ["Ir", 11.55, -7.68, -7.69], ["Ir", 13.48, -5.78, -7.66], ["Ir", 15.38, -3.86, -7.71], ["Ir", 9.61, -11.52, -5.73], ["Ir", 11.66, -9.72, -5.78], ["Ir", 13.46, -7.69, -5.76], ["Ir", 15.39, -5.76, -5.76], ["Ir", 17.3, -3.84, -5.78], ["Ir", 9.62, -13.47, -3.84], ["Ir", 11.54, -11.53, -3.85], ["Ir", 13.47, -9.55, -3.81], ["Ir", 15.41, -7.69, -3.83], ["Ir", 17.31, -5.76, -3.85], ["Ir", 9.61, -15.37, -1.92], ["Ir", 11.55, -13.46, -1.93], ["Ir", 13.52, -11.52, -1.92], ["Ir", 15.44, -9.64, -1.95], ["Ir", 17.33, -7.71, -1.93], ["Ir", 15.38, -11.48, 0.03], ["Ir", 17.31, -9.59, 0.0], ["Ir", 19.21, -7.69, 0.01], ["Ir", 5.76, -7.69, -9.62], ["Ir", 7.72, -5.78, -9.64], ["Ir", 9.7, -3.86, -9.62], ["Ir", 5.76, -9.59, -7.66], ["Ir", 7.7, -7.64, -7.67], ["Ir", 9.63, -5.72, -7.66], ["Ir", 11.56, -3.87, -7.7], ["Ir", 13.44, -1.91, -7.71], ["Ir", 15.38, 0.01, -7.7], ["Ir", 5.74, -11.54, -5.8], ["Ir", 7.65, -9.61, -5.77], ["Ir", 11.56, -5.72, -5.76], ["Ir", 13.48, -3.84, -5.77], ["Ir", 15.38, -1.96, -5.77], ["Ir", 7.69, -11.55, -3.84], ["Ir", 9.62, -9.58, -3.87], ["Ir", 11.52, -7.64, -3.87], ["Ir", 13.47, -5.77, -3.84], ["Ir", 15.42, -3.84, -3.86], ["Ir", 7.69, -13.44, -1.94], ["Ir", 9.61, -11.54, -1.88], ["Ir", 11.53, -9.59, -1.92], ["Ir", 13.47, -7.65, -1.94], ["Ir", 15.43, -5.74, -1.94], ["Ir", 17.29, -3.85, -1.91], ["Ir", 7.67, -15.37, 0.01], ["Ir", 9.56, -13.44, 0.02], ["Ir", 13.53, -9.57, -0.01], ["Ir", 17.33, -5.77, 0.0], ["Ir", 15.44, -9.61, 1.91], ["Ir", 17.32, -7.68, 1.93], ["Ir", 3.86, -7.68, -7.68], ["Ir", 5.82, -5.73, -7.67], ["Ir", 5.76, -7.66, -5.79], ["Ir", 7.73, -5.78, -5.73], ["Ir", 9.65, -3.87, -5.72], ["Ir", 11.58, -1.95, -5.76], ["Ir", 13.46, 0.0, -5.75], ["Ir", 7.67, -7.64, -3.83], ["Ir", 9.62, -5.73, -3.82], ["Ir", 11.55, -3.85, -3.83], ["Ir", 13.44, -1.95, -3.82], ["Ir", 5.75, -11.55, -1.9], ["Ir", 7.72, -9.59, -1.9], ["Ir", 9.62, -7.66, -1.93], ["Ir", 11.55, -5.79, -1.93], ["Ir", 13.45, -3.85, -1.91], ["Ir", 15.37, -1.99, -1.91], ["Ir", 7.71, -11.51, 0.01], ["Ir", 9.61, -9.57, 0.05], ["Ir", 11.52, -7.7, 0.03], ["Ir", 13.46, -5.74, 0.01], ["Ir", 15.4, -3.85, 0.03], ["Ir", 7.7, -13.44, 1.93], ["Ir", 9.57, -11.51, 1.97], ["Ir", 11.51, -9.6, 1.93], ["Ir", 13.48, -7.69, 1.94], ["Ir", 15.41, -5.74, 1.94], ["Ir", 17.31, -3.84, 1.92], ["Ir", 13.5, -9.63, 3.84], ["Ir", 15.41, -7.7, 3.83], ["Ir", 17.31, -5.78, 3.84], ["Ir", 3.88, -5.76, -5.78], ["Ir", 5.75, -3.81, -5.73], ["Ir", 7.67, -1.94, -5.69], ["Ir", 3.86, -7.7, -3.82], ["Ir", 5.75, -5.77, -3.84], ["Ir", 7.71, -3.86, -3.86], ["Ir", 9.64, -1.93, -3.84], ["Ir", 11.54, -0.01, -3.85], ["Ir", 13.44, 1.95, -3.82], ["Ir", 5.74, -7.64, -1.88], ["Ir", 7.7, -5.74, -1.91], ["Ir", 9.63, -3.84, -1.91], ["Ir", 11.52, -1.91, -1.93], ["Ir", 13.4, 0.0, -1.91], ["Ir", 5.78, -9.61, -0.02], ["Ir", 7.68, -7.69, 0.0], ["Ir", 9.62, -5.75, 0.01], ["Ir", 11.53, -3.84, -0.01], ["Ir", 13.45, -1.94, 0.02], ["Ir", 5.77, -11.52, 1.92], ["Ir", 7.69, -9.6, 1.94], ["Ir", 9.61, -7.68, 1.93], ["Ir", 11.53, -5.76, 1.95], ["Ir", 13.48, -3.85, 1.91], ["Ir", 15.38, -1.91, 1.94], ["Ir", 7.67, -11.53, 3.86], ["Ir", 9.6, -9.61, 3.86], ["Ir", 11.53, -7.68, 3.86], ["Ir", 13.48, -5.78, 3.84], ["Ir", 15.38, -3.84, 3.87], ["Ir", 13.49, -7.73, 5.75], ["Ir", 15.38, -5.75, 5.76], ["Ir", 17.32, -3.84, 5.76], ["Ir", 1.93, -3.83, -5.74], ["Ir", 3.83, -3.83, -3.82], ["Ir", 5.75, -1.9, -3.83], ["Ir", 7.71, 0.02, -3.85], ["Ir", 3.87, -5.78, -1.88], ["Ir", 5.75, -3.86, -1.91], ["Ir", 9.64, 0.01, -1.92], ["Ir", 11.55, 1.92, -1.93], ["Ir", 13.45, 3.84, -1.91], ["Ir", 3.87, -7.71, 0.03], ["Ir", 5.77, -5.75, 0.05], ["Ir", 7.72, -3.83, 0.05], ["Ir", 9.63, -1.92, 0.0], ["Ir", 11.55, -0.01, 0.03], ["Ir", 13.47, 1.92, 0.03], ["Ir", 5.77, -7.7, 1.93], ["Ir", 7.68, -5.75, 1.93], ["Ir", 9.63, -3.81, 1.91], ["Ir", 11.55, -1.92, 1.94], ["Ir", 13.47, 0.0, 1.93], ["Ir", 5.76, -9.6, 3.86], ["Ir", 7.69, -7.7, 3.85], ["Ir", 9.61, -5.78, 3.85], ["Ir", 11.54, -3.82, 3.82], ["Ir", 13.46, -1.91, 3.84], ["Ir", 15.39, -0.01, 3.81], ["Ir", 5.77, -11.52, 5.77], ["Ir", 7.68, -9.6, 5.77], ["Ir", 9.6, -7.69, 5.8], ["Ir", 11.57, -5.81, 5.77], ["Ir", 13.49, -3.83, 5.78], ["Ir", 15.38, -1.92, 5.76], ["Ir", 11.57, -7.73, 7.68], ["Ir", 13.47, -5.77, 7.67], ["Ir", 15.4, -3.81, 7.67], ["Ir", 1.93, -3.78, -1.9], ["Ir", 3.81, -1.92, -1.91], ["Ir", 5.76, 0.03, -1.91], ["Ir", 3.84, -3.83, 0.05], ["Ir", 5.77, -1.91, 0.03], ["Ir", 7.73, 0.02, 0.0], ["Ir", 9.62, 1.91, 0.0], ["Ir", 11.55, 3.84, -0.01], ["Ir", 3.84, -5.76, 1.94], ["Ir", 5.75, -3.82, 1.9], ["Ir", 7.71, -1.89, 1.9], ["Ir", 9.64, 0.02, 1.89], ["Ir", 11.55, 1.91, 1.92], ["Ir", 3.84, -7.68, 3.84], ["Ir", 5.75, -5.76, 3.86], ["Ir", 9.62, -1.84, 3.8], ["Ir", 11.54, 0.02, 3.86], ["Ir", 5.75, -7.7, 5.78], ["Ir", 7.66, -5.8, 5.82], ["Ir", 11.53, -1.89, 5.77], ["Ir", 5.75, -9.61, 7.71], ["Ir", 7.68, -7.71, 7.7], ["Ir", 9.59, -5.79, 7.7], ["Ir", 1.92, -1.92, 0.04], ["Ir", 3.82, -0.02, 0.01], ["Ir", 5.76, 1.9, 0.0], ["Ir", 1.92, -3.83, 1.95], ["Ir", 3.83, -1.91, 1.96], ["Ir", 5.76, 0.01, 1.94], ["Ir", 3.86, -3.83, 3.85], ["Ir", 3.83, -5.77, 5.78], ["Ir", 3.84, -7.68, 7.7], ["Ir", 7.69, -17.27, -1.91]]}, "notes_on_the_results": {"doubts": ["A relaxation stopped early, with forces of up to 0.19 eV/Å and pressures of up to 0.1 GPa."]}, "run_times": ["relaxations with the learned potential PET-MAD, and not DFT, 4 runs (208 atoms): 32 to 133 s each on 4 vCPUs (AMD EPYC).", "PBEsol relaxation, in VASP, 10 runs (208 atoms): 1,807 to 11,949 s each on 32 vCPUs (AMD EPYC, Intel Xeon).", "r²SCAN single point with optical matrix elements, in VASP, 6 runs (208 atoms): 3,081 to 8,916 s each on 32 vCPUs (AMD EPYC, Intel Xeon).", "PBEsol single point with optical matrix elements, in VASP, 6 runs (208 atoms): 2,370 to 5,076 s each on 32 vCPUs (AMD EPYC).", "LDA single point with optical matrix elements, in VASP, 6 runs (208 atoms): 1,721 to 5,547 s each on 32 vCPUs (AMD EPYC, Intel Xeon)."]}